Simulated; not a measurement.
{"step": "CH2CCH2* → CH2CCH* + H*", "face": "β-Mo₂N(001)", "about": "Part of a network of reactions for the thermal atomic layer deposition of Mo2N on itself. The slab was cut from the crystal at rev-vdW-DF2's lattice (a = 4.244, c = 7.987 Å), and is 10.3 Å thick, with its lowest 67% of atoms held and Mo and N outermost. In rev-vdW-DF2 it had the lowest surface energy of 12 endings with the film's own formula, of 8 low-index faces that aren't polar, each in its smallest cell. In rev-vdW-DF2's tests of this slab with Cl, CO and an adatom, a finer k-mesh than the energies' moved an energy of adsorption by up to 0.03 eV (1.3%), a wider cell (where the site was the same) by 0.01 eV (0.4%), and more held layers by 0.01 eV (0.6%), where the percentages are of those energies' mean size. In rev-vdW-DF2 3.5% of the bulk crystal's phonon modes are imaginary, down to 125i cm⁻¹, so it may distort, though this slab didn't. By that functional's static energies this ending would take up more N wherever the film is stable, so a lone fragment here binds to a face that would probably be partly covered. Vibrations are taken on a rigid slab, so by the reduced mass the stretch of a bond to one of its N, other than H's, can be a quarter or more too low. The film is taken to be this form of the crystal, though it may grow in another, or be amorphous.", "method": "Plane-wave PAW DFT in our DFT code. rev-vdW-DF2 made the structures and vibrations, from starts that learned potentials proposed, and r²SCAN+rVV10, optB88-vdW and RPBE are single points on those structures. optB88-vdW is close kin to rev-vdW-DF2, so their agreement shows little, and RPBE has no dispersion, so it binds large fragments too weakly. A star marks what is adsorbed. Each fragment is alone in its cell on a clean face, where a film that grows is crowded and rough. Energies are electronic, with no zero-point energy unless they say so. The slab is Mo72N36, with its lowest 72 atoms held, in a cell of 1.08 nm² by 27.5 Å, with a dipole correction. Its k-mesh is 2×2 shifted for structures and 3×3 shifted for energies, which are extrapolated from a Gaussian smearing of 0.2 eV. Each energy had a search for lower electronic states. rev-vdW-DF2's also tested for a magnet, and the other methods have spin only where it found one. Wavenumbers are with the slab held still, so by the reduced mass the stretch of a bond to one of its atoms is too low, by up to about half where that atom is much the lighter. Reactants and products are each at their lowest found, and apart, from runs that aren't among those timed here. Free molecules and solids were relaxed in rev-vdW-DF2 too, in cells and meshes of their own, and each method has one cutoff for them and the slab. Atoms count as bonded within 1.22 times the sum of their covalent radii plus 0.1 Å, and hollows of different stacking aren't told apart.", "search": "The learned potential PET-MAD began 18 scans and 40 guesses with the bonds half made, and refined the lowest, which it also tried at 24 other places. Another learned potential climbed from 32 copies of the lowest tops. DFT tried 2 of the lowest paths, and a lower one may exist. Moves between sites and conformers are taken to be faster than the step. One calculator jumped between all these structures, which is the likely cause of any warning on its trajectory's energy.", "known_errors": ["Against 15 barriers of small molecules on Ru, Rh, Ir and NiAl, derived from measurements (three are those of functionals that match molecular beams, one of them RPBE), the mean absolute error was 0.41 eV (46% of the mean size) in rev-vdW-DF2, 0.50 (55%) in r²SCAN+rVV10, 0.35 (39%) in optB88-vdW and 0.16 (18%) in RPBE. On average rev-vdW-DF2 put the 7 from the gas 0.56 eV (77%) too low, the 5 splittings on the surface 0.29 eV (31%) too low and the 3 recombinations 0.28 eV (22%) too high. In rev-vdW-DF2, 29 differences between them of over 0.2 eV (0.87 on average) were 58% off, and 86% had the right sign. So rev-vdW-DF2 missed our pass mark (0.2 eV and 25%, with differences under 50% off and 85% right in sign). RPBE met it. Trends between faces are barely tested. No measured case had a halogen, a precursor or a large ligand, or was on Mo or a silicide.", "A random 162 steps were searched again on PET-MAD alone, about three times as hard and from another seed. In rev-vdW-DF2 its top was over 0.1 eV lower (about 14% of a typical barrier) in 24, and that much higher in 11. Only 10 of the lower ones were converged saddles that lead to the products, and those were at most 0.5 eV lower.", "As a test of the program alone, VASP made r²SCAN+rVV10 single points on the same structures for 1099 steps of smaller fragments without spin. Its barriers differed from our DFT code's by a mean 0.004 eV (0.6% of their mean size), and by at most 0.03."], "outcome": "The top is a saddle that was converged on DFT's forces, with a negative curvature along its mode. DFT relaxations from its two sides gave the structures before and after it. Those could stop at 0.05 eV/Å, so either may be a shelf and no true minimum.", "top_above_the_reactants_eV": {"rev-vdW-DF2": 0.53, "r²SCAN+rVV10": 0.56, "optB88-vdW": 0.54, "RPBE": 0.51, "range": "0.05 eV, 9% of their mean size (0.03 eV without RPBE)"}, "top_above_the_free_molecule_eV": {"rev-vdW-DF2": -2.46, "r²SCAN+rVV10": -2.69, "optB88-vdW": -2.35, "RPBE": -1.28, "range": "1.41 eV, 64% of their mean size (0.34 eV without RPBE)", "signs": "agree"}, "reaction_energy_eV": {"rev-vdW-DF2": 0.0, "r²SCAN+rVV10": 0.04, "optB88-vdW": 0.05, "RPBE": 0.06, "range": "0.06 eV, of values near zero (0.05 eV without RPBE)", "signs": "too near zero to tell"}, "rates": {"about": "By transition-state theory, at kT/h over the highest in free energy of the top and the two sides, with no tunnelling, diffusion or count of equivalent paths. Where two fragments meet, a constant is per site, and is to be multiplied by both coverages. The adsorbate's atoms vibrate harmonically on a rigid slab, with imaginary modes and those under 50 cm⁻¹ raised to that, which understates the entropy of what is loosely bound.", "°C": [200, 300, 400], "forward": {"rev-vdW-DF2_zero_point_change_to_the_top_eV": -0.12, "rev-vdW-DF2_prefactor_over_the_top_at_300_°C_per_s": "1.1e+13", "log10_rate_constant_per_s": {"rev-vdW-DF2": [8.6, 9.4, 10.0], "r²SCAN+rVV10": [8.3, 9.2, 9.8], "optB88-vdW": [8.6, 9.4, 10.0], "RPBE": [8.8, 9.6, 10.2], "range": [0.5, 0.4, 0.4], "range_without_RPBE": [0.3, 0.2, 0.2]}}, "backward": {"rev-vdW-DF2_zero_point_change_to_the_top_eV": 0.04, "rev-vdW-DF2_prefactor_over_the_top_at_300_°C_per_s": "8.1e+12", "log10_rate_constant_per_s": {"rev-vdW-DF2": [6.7, 7.8, 8.6], "r²SCAN+rVV10": [6.8, 7.9, 8.7], "optB88-vdW": [7.2, 8.2, 8.9], "RPBE": [7.5, 8.5, 9.2], "range": [0.8, 0.7, 0.6], "range_without_RPBE": [0.5, 0.4, 0.3]}}, "from_the_gas": {"about": "Of an ideal gas that is trapped at every collision, and then either leaves or takes this step, on 15 sites a nm².", "collisions_per_site_and_s_at_10_Pa": [13000.0, 12000.0, 11000.0], "log10_chance_per_collision": {"rev-vdW-DF2": [0.0, 0.0, 0.0], "r²SCAN+rVV10": [0.0, 0.0, 0.0], "optB88-vdW": [0.0, 0.0, 0.0], "RPBE": [0.0, 0.0, 0.0], "range": [0.0, 0.0, 0.0], "range_without_RPBE": [0.0, 0.0, 0.0]}}}, "in_rev-vdW-DF2": {"apart": {"CH2CCH2*": "C to 2 Mo (×2); H to 1 Mo; C to 1 Mo", "CH2CCH*": "C to 2 Mo (×2); C to 1 Mo", "H*": "H to 4 Mo"}, "along_the_path": {"before": {"eV_against_the_top_on_the_structures_mesh": -0.4, "parting_C5–H6_Å": 1.14, "bonded": "C to 1 Mo; C to 2 Mo (×2)"}, "top": {"eV_against_the_top_on_the_structures_mesh": 0.0, "parting_C5–H6_Å": 1.73, "bonded": "C to 1 Mo; C to 2 Mo (×2); H to 1 Mo"}, "after": {"eV_against_the_top_on_the_structures_mesh": -0.46, "parting_C5–H6_Å": 3.97, "bonded": "C to 1 Mo; C to 2 Mo (×2); H to 4 Mo"}}, "at_the_top": {"bonds_to_the_slab_Å": {"C1–Mo(s)": [2.31], "C4–Mo(s)": [2.14, 2.26], "C5–Mo(s)": [2.16, 2.35], "H6–Mo(s)": [1.75]}, "own_bonds_Å": {"C1–H2": 1.09, "C1–H3": 1.1, "C1–C4": 1.42, "C4–C5": 1.44, "C5–H7": 1.11}, "bader_charge_e": -1.16, "bader_charges_e": {"C1": -0.21, "H2": 0.02, "H3": 0.02, "C4": -0.4, "C5": -0.42, "H6": -0.2, "H7": 0.04}, "work_function_eV": {"clean": 4.15, "with_it": 4.21}, "d_band_centre_of_the_bonded_atoms_when_clean_eV": -0.3, "largest_move_of_a_slab_atom_Å": 0.22, "wavenumbers_cm-1": "656i 186 226 287 319 370 474 510 693 702 817 850 935 1060 1075 1319 1418 1680 2844 2995 3086", "structure_Å": "C1 0.00 0.00 2.06; H2 -1.04 -0.15 2.35; H3 0.57 0.68 2.71; C4 0.70 -1.02 1.37; C5 2.13 -1.14 1.27; H6 3.01 0.33 1.51; H7 2.66 -1.47 2.19; Mo(s) 0.08 0.49 -0.20; Mo(s) 0.13 -2.34 -0.21; Mo(s) 3.00 0.43 -0.24; Mo(s) 3.00 -2.41 -0.25"}}, "notes": ["No barrier was sought between the gas and its adsorbed state."], "run_times": ["a search for a fragment's poses with the learned potential PET-MAD (115 atoms): 660 s on 16 vCPUs (Intel Xeon).", "a search for a step's saddles with the learned potential PET-MAD (115 atoms): 937 s on 16 vCPUs (Intel Xeon).", "rev-vdW-DF2 search for a saddle and its ends in our DFT code, with the learned potential PET-MAD choosing the steps (115 atoms): 1,307 s on 16 vCPUs (AMD EPYC).", "rev-vdW-DF2 relaxation of a slab in our DFT code (108 atoms): 56 s on 16 vCPUs (AMD EPYC).", "rev-vdW-DF2 single point on a slab in our DFT code, with a search for lower electronic states, 3 runs (108 to 115 atoms): 31 to 1,487 s each on 16 vCPUs (AMD EPYC, Intel Xeon).", "r²SCAN+rVV10 single point on a slab in our DFT code, with a search for lower electronic states, 2 runs (108 to 115 atoms): 227 to 732 s each on 16 vCPUs (AMD EPYC, Intel Xeon).", "optB88-vdW single point on a slab in our DFT code, with a search for lower electronic states, 2 runs (108 to 115 atoms): 95 to 279 s each on 16 vCPUs (Intel Xeon).", "RPBE single point on a slab in our DFT code, with a search for lower electronic states, 2 runs (108 to 115 atoms): 86 to 122 s each on 16 vCPUs (AMD EPYC, Intel Xeon).", "searches for saddles and their ends with a learned potential, and not DFT (115 atoms): 19 s on one shared H100.", "rev-vdW-DF2 force constants of an adsorbate by finite differences in our DFT code, 2 runs (115 atoms): 387 to 609 s each on 16 vCPUs (AMD EPYC, Intel Xeon)."]}